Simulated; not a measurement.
{"material": "amorphous SiO₂/largely crystalline HfO₂ with an oxide layer of 75% Li and 25% Ta", "family": "dipole layers between amorphous silica and largely crystalline hafnia", "design": {"dopant": "Ta", "codopant": "Li", "share": 75}, "added_cations_1e14_per_cm2": {"Li": 5.44, "Ta": 1.81}, "method": "Learned potentials made this structure. NEP89 quenched the two films, and PET-MAD relaxed them, and then, with every mass set to 25 u, melted the middle of the stack at 5000 K, held it at 3200 K for 4.5 ps, cooled it to 1400 K in 9 ps and then to 100 K, and relaxed it. r²SCAN at 500 eV (PAW, Γ point, dipole correction) then relaxed it for up to 12 steps, towards 0.12 eV/Å. Atoms tagged 0 stayed where the potentials put them, and those tagged 2 moved as one body. The undoped stacks' and crystalline oxides' values were calculated beforehand in the DFT code, with the same PAW files. A threshold shift is the vacuum step of a blank, which is the same stack with a layer of HfO₂, less this stack's.", "check_against_measurements": "This method missed its check: for six elements, differences between mean shifts were 0.32 V off, where 0.25 was allowed and predicting no change gives 0.44. That supports a large change's direction, and not its size. The other quantities are unchecked. No measured shift was compared for Li.", "limits": "There is no silicon channel, gate metal or fixed charge, and the layer was put at the interface by hand. The potentials have no explicit long-range electrostatics. PET-MAD's energies favour large dipoles more than r²SCAN's do, so it probably exaggerates differences between layers. The slab's free faces can set its gap. The melt's height is fixed by an assumed volume for each oxide, which the added thickness mostly repeats.", "note": "This is one small glass. Its step scatters from glass to glass by 0.6 to 1.2 V, depending on the layer, so only the mean of many is a prediction. A state's shares are as the DFT code divides it among the atoms, and another division would give other shares.", "zero_of_the_shifts": "The blank only adds HfO₂ to HfO₂, which should shift nothing, yet its vacuum step lies 0.26 ± 0.05 V from that of the stack with no layer, for an unknown cause. So the zero of these shifts is unsure by about that much, and those from the blank were mostly more negative than the measured ones.", "threshold_shift_of_all_cells_V": {"mean": -0.899, "standard_error": 0.077, "cells": 127, "mean_from_the_stack_with_no_layer": -0.644}, "r2SCAN": {"vacuum_step_hafnia_less_silica_eV": -0.016, "slab_gap_eV": 3.679, "highest_filled_state_shares": {"O": 0.95, "Si": 0.0, "Hf": 0.05, "Li": 0.0, "Ta": 0.0}, "lowest_empty_state_shares": {"O": 0.58, "Si": 0.39, "Hf": 0.0, "Li": 0.01, "Ta": 0.01}, "threshold_shift_V": -1.602, "largest_force_left_eV_per_angstrom": 0.1, "dopants": {"Li": {"effective_coordination_number": 2.77, "oxygen_bond_angstrom": 1.954, "share_of_its_oxygens_on_Si": 0.38, "share_of_its_oxygens_on_Hf": 0.69}, "Ta": {"effective_coordination_number": 5.04, "oxygen_bond_angstrom": 1.935, "share_of_its_oxygens_on_Si": 0.4, "share_of_its_oxygens_on_Hf": 0.4}}, "Si_O_Si_bridges": 43, "oxygens_on_one_Si": 10, "O_O_bonds": 0}, "structure_from_the_learned_potentials": {"cell_angstrom": [10.5, 10.5, 28.0], "elements": "O O O O Si O Si O O O O O Si O O Si Si Si O Si Si O O O Si O Si O O Si O O O Si O O O O O Si Si O O Si O O O O O Si Si O O O O O O Si Si O Si O O O Si Si O O Si O O Si O O Hf Hf O O O O O O O O O Hf Hf O Hf O Hf Hf Hf Hf O O Hf O Hf O O O O O O O O Hf Hf O Hf Hf Hf O O O Hf O O O O O O Hf O Hf O O O O O O Hf Hf O O O Hf O O O O Hf Hf O Li O Ta O O O O Li Li Ta Li O Li O Li", "tags": "1011000011011110101110010000111011011111000100010111010000001110010100101121121211222112121112222122121112122222112222212112111112122121111222121111111111111111", "positions_angstrom": [[3.605, 8.516, 9.941], [8.443, 6.073, 7.766], [6.152, 6.277, 12.16], [5.24, 9.776, 11.611], [9.724, 2.888, 8.248], [2.887, 0.908, 7.952], [4.263, 3.494, 6.92], [10.034, 6.24, 5.757], [0.674, 8.834, 10.169], [2.907, 2.051, 10.465], [4.219, 4.968, 6.253], [9.861, 6.614, 10.101], [3.683, 1.722, 9.092], [4.358, 6.001, 10.591], [0.519, 7.27, 12.374], [7.697, 0.242, 5.778], [2.202, 1.242, 11.71], [8.454, 5.959, 6.133], [6.267, 1.695, 11.448], [0.653, 7.28, 10.773], [4.48, 6.192, 12.417], [3.634, 6.554, 8.115], [2.22, 6.694, 5.951], [8.724, 1.465, 12.22], [1.938, 1.7, 6.866], [7.77, 4.581, 5.543], [6.352, 8.117, 6.037], [4.83, 7.526, 5.893], [7.746, 5.306, 10.185], [5.915, 0.377, 10.621], [7.655, 4.02, 12.411], [3.028, 2.708, 6.164], [8.915, 8.777, 8.831], [9.002, 5.608, 9.207], [8.655, 2.882, 7.06], [9.245, 1.947, 9.531], [4.754, 6.291, 14.15], [3.629, 4.79, 12.552], [2.359, 2.19, 12.947], [9.654, 1.55, 11.015], [7.491, 9.409, 8.421], [9.236, 10.458, 5.334], [0.541, 7.594, 7.851], [3.8, 9.047, 11.481], [6.641, 9.567, 5.305], [3.904, 3.24, 8.512], [10.012, 4.357, 8.882], [7.049, 10.011, 9.856], [6.643, 8.289, 7.62], [3.426, 6.913, 9.672], [7.506, 5.475, 11.798], [3.768, 7.734, 12.41], [7.672, 0.173, 7.412], [9.603, 7.871, 14.566], [0.144, 10.117, 7.619], [0.609, 8.67, 5.45], [5.844, 3.1, 6.749], [0.024, 8.908, 8.699], [0.727, 7.261, 6.251], [7.322, 1.73, 5.225], [9.89, 6.741, 13.452], [0.453, 2.493, 14.954], [1.925, 6.494, 10.189], [1.306, 0.767, 5.694], [0.179, 10.134, 5.988], [5.24, 7.299, 15.27], [0.671, 2.4, 7.667], [5.371, 6.482, 16.702], [3.73, 6.478, 6.517], [7.495, 7.1, 5.491], [4.969, 0.839, 9.387], [7.357, 3.101, 6.132], [8.157, 4.972, 15.852], [2.589, 3.163, 17.797], [7.427, 7.094, 22.347], [0.882, 3.677, 18.648], [10.19, 5.384, 19.16], [8.575, 1.844, 22.774], [2.966, 4.663, 15.549], [8.901, 3.595, 20.961], [6.42, 0.649, 13.953], [2.143, 5.338, 18.794], [3.324, 5.34, 22.772], [0.927, 3.591, 20.769], [0.888, 8.843, 22.727], [0.873, 10.43, 18.627], [6.188, 9.994, 15.483], [8.576, 8.842, 22.775], [6.377, 3.434, 18.682], [6.176, 3.596, 20.762], [3.709, 9.067, 17.608], [3.494, 3.434, 14.134], [1.237, 7.153, 18.671], [7.427, 3.594, 22.348], [3.33, 8.847, 22.771], [6.134, 8.845, 22.716], [4.766, 8.846, 21.241], [0.09, 1.806, 19.026], [10.018, 8.844, 21.252], [3.33, 1.844, 22.77], [10.29, 5.256, 13.994], [3.646, 3.594, 20.954], [8.225, 2.621, 14.659], [7.462, 5.212, 18.728], [0.092, 10.164, 16.763], [3.651, 7.094, 20.961], [10.488, 7.038, 17.063], [4.766, 1.846, 21.241], [7.43, 0.092, 22.348], [0.886, 1.845, 22.729], [10.018, 1.845, 21.253], [2.18, 3.592, 22.351], [4.011, 1.856, 17.241], [10.226, 4.024, 16.97], [8.899, 7.097, 20.956], [6.13, 5.345, 22.719], [2.18, 7.094, 22.352], [6.177, 7.092, 20.76], [0.929, 7.097, 20.768], [7.577, 2.081, 18.177], [3.65, 0.097, 20.954], [4.913, 5.398, 19.074], [2.886, 7.191, 17.316], [2.185, 0.093, 22.353], [5.536, 3.271, 13.96], [6.251, 6.904, 18.618], [5.219, 0.14, 17.127], [7.926, 10.09, 16.336], [4.953, 1.973, 19.138], [0.882, 5.348, 22.72], [2.248, 8.9, 19.024], [8.572, 5.347, 22.771], [4.764, 5.343, 21.243], [3.588, 5.182, 17.351], [6.134, 1.847, 22.715], [7.916, 7.524, 17.546], [3.554, 1.794, 15.328], [8.966, 5.697, 17.498], [5.099, 8.585, 18.958], [8.903, 0.094, 20.962], [0.928, 0.093, 20.772], [6.178, 0.093, 20.762], [9.352, 8.664, 16.416], [10.014, 5.347, 21.247], [4.411, 8.69, 15.637], [8.711, 1.197, 17.046], [0.648, 1.116, 11.165], [6.97, 2.318, 13.202], [2.611, 0.348, 17.539], [8.532, 6.551, 12.531], [2.709, 10.208, 11.843], [5.189, 3.633, 17.01], [6.4, 4.267, 15.526], [3.43, 4.269, 10.764], [9.7, 3.775, 15.09], [1.632, 1.158, 15.471], [10.203, 8.823, 19.096], [7.09, 7.756, 13.06], [6.611, 8.083, 14.809], [6.397, 0.548, 18.823]]}, "structure_after_r2SCAN": {"cell_angstrom": [10.5, 10.5, 28.0], "elements": "O O O O Si O Si O O O O O Si O O Si Si Si O Si Si O O O Si O Si O O Si O O O Si O O O O O Si Si O O Si O O O O O Si Si O O O O O O Si Si O Si O O O Si Si O O Si O O Si O O Hf Hf O O O O O O O O O Hf Hf O Hf O Hf Hf Hf Hf O O Hf O Hf O O O O O O O O Hf Hf O Hf Hf Hf O O O Hf O O O O O O Hf O Hf O O O O O O Hf Hf O O O Hf O O O O Hf Hf O Li O Ta O O O O Li Li Ta Li O Li O Li", "tags": "1011000011011110101110010000111011011111000100010111010000001110010100101121121211222112121112222122121112122222112222212112111112122121111222121111111111111111", "positions_angstrom": [[3.635, 8.484, 9.928], [8.443, 6.073, 7.766], [6.198, 6.09, 12.18], [5.193, 9.829, 11.566], [9.724, 2.888, 8.248], [2.887, 0.908, 7.952], [4.263, 3.494, 6.92], [10.034, 6.24, 5.757], [0.666, 8.829, 10.17], [3.031, 1.944, 10.482], [4.219, 4.968, 6.253], [9.864, 6.617, 10.084], [3.736, 1.694, 9.067], [4.392, 5.954, 10.558], [0.533, 7.227, 12.374], [7.697, 0.242, 5.778], [2.239, 1.157, 11.691], [8.454, 5.959, 6.133], [6.294, 1.692, 11.41], [0.653, 7.272, 10.775], [4.521, 6.076, 12.393], [3.634, 6.554, 8.115], [2.22, 6.694, 5.951], [8.749, 1.236, 12.171], [1.938, 1.7, 6.866], [7.77, 4.581, 5.543], [6.352, 8.117, 6.037], [4.83, 7.526, 5.893], [7.765, 5.243, 10.18], [5.93, 0.384, 10.583], [7.808, 3.863, 12.378], [3.028, 2.708, 6.164], [8.918, 8.773, 8.81], [9.003, 5.6, 9.21], [8.655, 2.882, 7.06], [9.252, 1.941, 9.519], [4.715, 6.144, 14.116], [3.706, 4.644, 12.474], [2.421, 2.087, 12.929], [9.674, 1.458, 10.978], [7.491, 9.409, 8.421], [9.236, 10.458, 5.334], [0.541, 7.594, 7.851], [3.818, 8.995, 11.475], [6.641, 9.567, 5.305], [3.904, 3.24, 8.512], [10.012, 4.357, 8.882], [7.055, 9.969, 9.864], [6.643, 8.289, 7.62], [3.438, 6.883, 9.678], [7.571, 5.325, 11.809], [3.878, 7.667, 12.382], [7.672, 0.173, 7.412], [9.591, 7.746, 14.564], [0.144, 10.117, 7.619], [0.609, 8.67, 5.45], [5.844, 3.1, 6.749], [0.024, 8.908, 8.699], [0.727, 7.261, 6.251], [7.322, 1.73, 5.225], [9.936, 6.632, 13.456], [0.571, 2.406, 14.862], [1.933, 6.502, 10.188], [1.306, 0.767, 5.694], [0.179, 10.134, 5.988], [5.212, 7.128, 15.25], [0.671, 2.4, 7.667], [5.368, 6.288, 16.662], [3.73, 6.478, 6.517], [7.495, 7.1, 5.491], [5.07, 0.858, 9.277], [7.357, 3.101, 6.132], [8.213, 4.827, 15.756], [2.576, 2.962, 17.74], [7.419, 6.87, 22.307], [0.874, 3.463, 18.616], [10.179, 5.165, 19.113], [8.567, 1.62, 22.735], [3.002, 4.493, 15.51], [8.893, 3.371, 20.922], [6.464, 0.512, 13.917], [2.131, 5.124, 18.763], [3.317, 5.116, 22.732], [0.919, 3.367, 20.729], [0.88, 8.619, 22.688], [0.863, 10.236, 18.586], [6.151, 9.829, 15.433], [8.568, 8.618, 22.735], [6.373, 3.209, 18.653], [6.168, 3.372, 20.722], [3.689, 8.868, 17.578], [3.582, 3.306, 14.102], [1.228, 6.941, 18.632], [7.419, 3.37, 22.308], [3.323, 8.623, 22.731], [6.126, 8.621, 22.676], [4.759, 8.622, 21.202], [0.087, 1.602, 18.996], [10.01, 8.62, 21.213], [3.322, 1.62, 22.731], [10.388, 5.158, 13.967], [3.638, 3.37, 20.914], [8.341, 2.428, 14.621], [7.444, 4.987, 18.658], [0.01, 10.032, 16.755], [3.643, 6.87, 20.922], [10.475, 6.838, 17.024], [4.758, 1.622, 21.202], [7.422, -0.131, 22.308], [0.878, 1.621, 22.69], [10.01, 1.621, 21.214], [2.172, 3.368, 22.312], [4.004, 1.661, 17.202], [10.225, 3.816, 16.926], [8.891, 6.873, 20.917], [6.122, 5.121, 22.679], [2.172, 6.87, 22.313], [6.169, 6.868, 20.72], [0.921, 6.873, 20.728], [7.57, 1.859, 18.132], [3.642, -0.127, 20.915], [4.905, 5.181, 19.036], [2.876, 6.981, 17.293], [2.177, -0.13, 22.314], [5.641, 3.166, 13.943], [6.243, 6.69, 18.597], [5.194, -0.068, 17.09], [7.865, 9.879, 16.308], [4.936, 1.753, 19.09], [0.874, 5.124, 22.68], [2.228, 8.7, 18.976], [8.564, 5.123, 22.732], [4.756, 5.12, 21.204], [3.583, 4.978, 17.34], [6.126, 1.623, 22.675], [7.904, 7.32, 17.552], [3.646, 1.637, 15.26], [8.958, 5.492, 17.456], [5.083, 8.369, 18.914], [8.895, -0.13, 20.922], [0.921, -0.131, 20.733], [6.17, -0.131, 20.722], [9.326, 8.486, 16.452], [10.006, 5.123, 21.208], [4.37, 8.503, 15.604], [8.727, 0.971, 17.001], [0.702, 1.149, 11.092], [7.052, 2.173, 13.203], [2.583, 0.155, 17.465], [8.588, 6.413, 12.523], [2.661, 10.095, 11.84], [5.201, 3.434, 16.978], [6.435, 4.142, 15.532], [3.629, 4.148, 10.699], [9.783, 3.64, 15.031], [1.705, 1.02, 15.387], [10.187, 8.613, 19.028], [7.178, 7.558, 13.107], [6.58, 7.913, 14.787], [6.38, 0.328, 18.781]]}, "run_times": ["melt and quench of 2 cells with the learned potential PET-MAD, 64 runs (160 atoms): 2,686 to 5,239 s each on 4 vCPUs (AMD EPYC, Intel Xeon).", "r²SCAN relaxation, 127 runs (160 atoms): 99 to 911 s each on 16 vCPUs (AMD EPYC, Intel Xeon).", "HSE06 single point, 3 runs (160 atoms): 622 to 738 s each on 16 vCPUs (Intel Xeon)."]}